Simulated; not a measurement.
{"formula": "CaHf2F11", "space_group": "Ibam", "property": "Bader charges", "method": {"name": "r²SCAN, with Bader's analysis of the density", "program": "our DFT code", "known_error": "In our tests on over 100 crystals, our DFT code's and VASP's mean charges of an element differed by 0.01 e in the median, and by about 0.3 e at most, in perchlorates, where our DFT code's match a calculation with all the electrons."}, "notes": ["A Bader charge is not an oxidation state: in a salt it's usually smaller, and in an alloy it also counts how the atoms share the space.", "Our own script averages the atoms' charges, and gives any maximum of the density on a bond between two like atoms of a non-metal or metalloid to those atoms.", "Electrons between the atoms, as in an electride, count as an atom's unless the density has a maximum there.", "The values leave out spin–orbit coupling.", "The remaining notes are on the crystal's structure and ground state.", "r²SCAN can give a metal moments that are too large, or that the real one lacks, and can choose the wrong order."], "caution": "The crystal's structure or ground state is in some doubt; see the notes after the results.", "values": {"mean_charges_e": {"Ca": 1.74, "Hf": 2.94, "F": -0.69}, "mean_basin_volumes_Å3": {"Ca": 11.4, "Hf": 9.6, "F": 14.9}}, "structure": {"cell": {"a": 7.759, "b": 10.049, "c": 10.703}, "sites": [["Ca", "4a", 0, 0, 0.25], ["Hf", "8j", 0.1357, 0.3197, 0], ["F", "4d", 0.5, 0, 0], ["F", "8j", 0.1285, 0.7174, 0], ["F", "16k", 0.1027, 0.1832, 0.1365], ["F", "16k", 0.2361, 0.0785, 0.368]], "relaxed_in": "r²SCAN", "starting_structure": "a calculated one from the Alexandria database"}, "ground_state": {"method": "r²SCAN", "program": "our DFT code", "energy_above_hull_meV_per_atom": 93, "magnetic_order": "ferromagnetic", "kind_of_order_is_decided_in_this_method": false}, "notes_on_the_results": {"notes": ["The basins leave out 7% of the cell, where the density is under 0.001 electrons per bohr³.", "The remaining notes are on the crystal's structure and ground state.", "The magnetic order is undecided, since a rougher run with opposed spins, which are slight within the atomic spheres, ended near or below parallel spins and wasn't followed up.", "The ground state's Fermi level lies about 0.1 eV below a gap of about 7.4 eV, with 2 holes between them for every 28 atoms. The crystal's carriers and moments are those of holes in its anions' p bands. A functional without exact exchange spreads such holes too far, and so can a hybrid on the same symmetric structure. A real crystal would probably trap them, on single anions or in bonds between two, and not be a magnetic metal."]}, "run_times": {"this_property": ["Our DFT code, r²SCAN single point with Bader charges (28 atoms, 256 k-points, spin-polarised): 1.9 min on 16 vCPUs (AMD EPYC)."]}}